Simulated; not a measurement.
{"formula": "CaMn2O4", "space_group": "Pbcm", "property": "sound speeds, the Debye temperature, and rough estimates of the thermal conductivity", "method": {"name": "Christoffel's equation for sound, starting from the crystal as relaxed in MS2", "program": "VASP 6.6.1", "run_in": "MS2", "by_quantity": ["Debye temperature, longitudinal speed of sound, transverse speed of sound: MS2, from the elastic constants"], "in_general": "The elastic constants, from strained cells in the ground state's own method, give the speeds and the Debye temperature. Cahill's model gives the conductivity of a glass, and Slack's formula a rough one for the crystal, with no scattering calculated and the anharmonicity guessed from Poisson's ratio. In our test on 51 measured crystals, with r²SCAN's elastic constants, Slack's was typically off by a factor of 2.6, either way. The ground state's own program gives the stresses. Our own scripts fit the elastic constants to them, and apply the published formulas."}, "values": {"longitudinal_sound_speed_of_a_polycrystal_in_km/s": 6.83, "shear_sound_speed_of_a_polycrystal_in_km/s": 3.97, "Debye_mean_of_the_sound_speeds_in_km/s": 4.37, "highest_sound_speed_in_any_direction_in_km/s": 8.17, "lowest_sound_speed_in_any_direction_in_km/s": 3.65, "acoustic_impedance_of_a_polycrystal_in_MRayl": 32.0, "Debye_temperature_from_the_elastic_constants_in_K": 588, "least_lattice_thermal_conductivity_at_300_K_by_Cahill's_model_in_W/(m_K)": 1.34, "lattice_thermal_conductivity_at_300_K_by_Slack's_formula_in_W/(m_K)": 7.3}, "structure": {"cell": {"a": 3.171, "b": 9.918, "c": 9.658}, "sites": [["Ca", "4d", 0.1796, 0.1475, 0.25], ["Mn", "8e", 0.3014, 0.613, 0.5681], ["O", "4c", 0.0854, 0.25, 0], ["O", "4d", 0.3099, 0.8169, 0.25], ["O", "8e", 0.3043, 0.5274, 0.1079]], "relaxed_in": "MS2", "starting_structure": "a measured one from the Crystallography Open Database"}, "notes_on_the_results": {"notes": ["Sound, from the elastic constants by VASP's MS2: in a polycrystal 6.83 km/s lengthwise and 3.97 in shear, from a bulk modulus of 120 GPa, a shear modulus of 73.7 GPa and a density of 4.68 g/cm³. Its acoustic impedance is 32.0 MRayl.", "The three waves' speeds in km/s are 6.17, 3.77 and 3.65 along a; 6.48, 4.45 and 3.77 along b; 8.17, 4.45 and 3.65 along c. Over all directions they range from 3.65 to 8.17.", "Debye temperature: 588 K, from a mean speed of 4.37 km/s, which is over the single crystal's directions and weights the slowest waves most.", "Cahill's model gives 1.34 W/(m K) at 300 K for the conductivity that its lattice would have as a glass, which is roughly the least that it could have.", "Slack's formula gives 7.3 W/(m K) at 300 K, for 28 atoms in the primitive cell and a Grüneisen parameter of 1.48, which is only guessed from Poisson's ratio, 0.25. No scattering of phonons was calculated."]}, "run_times": {"this_calculation": ["The learned potential PET-OMat, finite-difference Hessian to precondition DFT's relaxation, 7 runs (56 atoms): 13 to 16 s each on 4 vCPUs (AMD EPYC), summing to 1.8 min.", "VASP, MS2 relaxation in a fixed cell for the elastic constants, 7 runs (56 atoms, 45 k-points, spin-polarised): from 71 min (2 steps) to 7.8 h (20 steps) on 32 vCPUs, summing to 22 h.", "Together these used 707 vCPU-hours."]}}